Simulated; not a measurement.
{"formula": "La2CF", "space_group": "R3m", "property": "orbital make-up of the electronic states", "method": {"name": "r²SCAN, with Löwdin's projections of the states", "program": "our DFT code", "known_error": "In our tests on 61 crystals, our DFT code and VASP agreed within 0.05 eV on a centre and 1 point on a share nine times in ten, but another choice of orbitals often changes a share by 10 to 60% of itself, and typically moves a centre by 0.1 eV, or by 0.3 for an early metal's d and 0.7 for a metal's p."}, "notes": ["Our DFT code projects the states on free atoms' orbitals, made orthogonal by Löwdin's method, and our own script averages over energy, so counts and shares are approximate.", "A shell's centre is the mean energy of the middle 80% of its filled states, over all its element's atoms, and its marks are the means around their 10% and 90% points. Its count includes its share of the bonds, so a formally empty shell has one too.", "What a shell has below the lowest energy that is counted, as in the 2s bands of N, O and F, is left out, so its count can be short.", "Energies are from the Fermi level, and states are counted down to −12 eV. A shell may have gaps between its marks, so its centre is a mean and needn't be a level. Weight in a distant band can pull a mark far out, and the centre too.", "Densities of states are of both spins, and are converged to about 5%, except beside narrow peaks and in dips. Those at the Fermi level are averaged over about 0.1 eV, so beside a steep edge they take in its tail.", "The rest of the states lies in shells that aren't named, such as most elements' outer s, or in no orbital, as between the atoms. Most metals' empty p shells aren't projected on, so their neighbours' counts and shares take in part of that weight.", "The d shell of La is wide enough to take in part of the neighbours' states, so its weight in the filled states and at the Fermi level can be too high.", "The f shell of La is empty in the free atom, so its count is mixed in from other states, and its weight in the filled states and at the Fermi level depends much on the projection."], "caution": "The crystal's structure or ground state is in some doubt; see the notes after the results.", "values": {"filled_shells": {"La 5d": {"electrons_per_atom": 1.9, "centre_eV": -2.33, "lower_mark_eV": -8.4, "upper_mark_eV": -0.3}, "La 4f": {"electrons_per_atom": 0.2, "centre_eV": -2.35, "lower_mark_eV": -8.0, "upper_mark_eV": -0.6}, "C 2p": {"electrons_per_atom": 3.0, "centre_eV": -1.81, "lower_mark_eV": -2.4, "upper_mark_eV": -1.5}, "F 2p": {"electrons_per_atom": 5.6, "centre_eV": -7.44, "lower_mark_eV": -7.6, "upper_mark_eV": -7.3}}, "states_at_the_fermi_level_per_eV_per_atom": 0.46, "mean_states_per_eV_per_atom_in_ranges_from_the_fermi_level": {"−1.5 to 0 eV": 0.22, "−0.3 to 0 eV": 0.4, "0 to 0.3 eV": 0.48, "0 to 1.5 eV": 0.55}, "shares_at_the_fermi_level_percent": {"La 5d": 84, "La 4f": 8, "C 2p": 2, "F 2p": 1, "the rest": 4}, "states_at_the_fermi_level_per_eV_per_atom_of_its_element": {"La 5d": 0.78, "La 4f": 0.078, "C 2p": 0.045, "F 2p": 0.022}}, "structure": {"cell": {"a": 3.71, "c": 20.054}, "sites": [["La", "3a", 0, 0, 0], ["La", "3a", 0, 0, 0.188], ["C", "3a", 0, 0, 0.5935], ["F", "3a", 0, 0, 0.4239]], "relaxed_in": "r²SCAN", "starting_structure": "a calculated one from the Alexandria database"}, "ground_state": {"method": "r²SCAN", "program": "our DFT code", "energy_above_hull_meV_per_atom": 69, "magnetic_order": "none"}, "notes_on_the_results": {"notes": ["Within 1.5 eV of the Fermi level the density of states, per eV and atom and averaged over about 0.1 eV, is highest (1.67) at the lower end of that range. Unaveraged, it is under 0.002, as in a gap or a very light band, from about −1.38 to −0.88 eV.", "The remaining notes are on the crystal's structure and ground state.", "Another structure of this formula, one built by analogy in space group R-3m, lies 65 meV per atom below the crystal."]}, "run_times": {"this_property": ["Our DFT code, r²SCAN single point with density of states (4 atoms, 11×11×11 k-mesh, 21×21×21 k-mesh for the density of states): 35 s on 16 vCPUs (Intel Xeon)."]}}